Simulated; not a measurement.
{"formula": "Ag2MgSnSe4", "space_group": "I-42m", "property": "Seebeck coefficient against doping and temperature", "of": {"carriers": "electrons"}, "method": {"name": "Boltzmann equation at a constant relaxation time, on HSE06's bands with spin–orbit coupling, as our own script fitted them to its levels and r²SCAN's", "program": "The DFT code and BoltzTraP2 26.3.1", "known_error": "In our tests on 16 doped crystals with gaps under 1 eV in r²SCAN, it missed 66 measured coefficients by 20 μV/K in the median, and nine in ten by under 70."}, "notes": ["BoltzTraP2 interpolated the bands from 137 k-points that symmetry leaves distinct, and misses further points near the edges by about 1 meV.", "Each mass is that of one parabolic band with as many electrons and the same conductivity or Seebeck coefficient.", "The values without an axis are for grains of all orientations side by side.", "While one sign of carrier conducts, the coefficient depends on how the relaxation time changes with energy, and not on its length. The second set of values has scattering in proportion to the density of states, which in doped crystals missed measurements by more, nearly always falling short, and sometimes had the wrong sign.", "Doping only moves the Fermi level in the static crystal's bands, which is crude at 10²¹ per cm³. Phonon drag and polarons are left out, and whether the crystal can be so doped or so heated isn't calculated.", "The remaining notes are on the crystal's structure and ground state.", "r²SCAN+rVV10 puts Cu's and Ag's filled d levels too high, so such a compound's gap is typically 0.6 to 1.1 eV too narrow, and can close."], "caution": "Some of these results are doubtful; see the notes after them.", "values": {"net_doping_per_cm3": [1e+18, 1e+19, 1e+20, 1e+21], "seebeck_coefficient_microvolt_per_K": {"300 K": [-247, -92, -26, null], "600 K": [-340, -161, -54, null], "900 K": [-398, -213, -85, null]}, "seebeck_coefficient_with_scattering_by_density_of_states_microvolt_per_K": {"300 K": [-194, -52, -3, null], "600 K": [-279, -105, -7, null], "900 K": [-332, -147, -16, null]}, "seebeck_coefficient_by_axis_microvolt_per_K": {"a": {"300 K": [-247, -92, -26, null], "600 K": [-340, -161, -54, null], "900 K": [-398, -213, -86, null]}, "c": {"300 K": [-248, -92, -26, null], "600 K": [-341, -162, -53, null], "900 K": [-399, -214, -81, null]}}, "conductivity_over_relaxation_time_1e18_per_ohm_m_s": {"300 K": [0.18, 1.6, 11, null], "600 K": [0.16, 1.5, 10, null], "900 K": [0.15, 1.4, 9.7, null]}, "conductivity_over_relaxation_time_by_axis_1e18_per_ohm_m_s": {"a": {"300 K": [0.19, 1.7, 11, null], "600 K": [0.17, 1.6, 11, null], "900 K": [0.15, 1.4, 10, null]}, "c": {"300 K": [0.16, 1.5, 9.8, null], "600 K": [0.15, 1.4, 9.5, null], "900 K": [0.13, 1.2, 8.9, null]}}, "undoped_seebeck_coefficient_microvolt_per_K": {"600 K": -559, "900 K": -369}, "undoped_seebeck_coefficient_with_scattering_by_density_of_states_microvolt_per_K": {"600 K": -817, "900 K": -541}, "undoped_seebeck_coefficient_by_axis_microvolt_per_K": {"a": {"600 K": -550, "900 K": -355}, "c": {"600 K": -579, "900 K": -402}}, "undoped_conductivity_over_relaxation_time_1e18_per_ohm_m_s": {"600 K": 0.00028, "900 K": 0.013}, "undoped_conductivity_over_relaxation_time_by_axis_1e18_per_ohm_m_s": {"a": {"600 K": 0.0003, "900 K": 0.014}, "c": {"600 K": 0.00025, "900 K": 0.012}}, "undoped_carriers_of_each_sign_per_cm3": {"600 K": 1400000000000000.0, "900 K": 7.7e+16}, "fermi_level_above_the_conduction_band_bottom_eV": {"300 K": [0.0, 0.1, 0.4, null], "600 K": [-0.07, 0.08, 0.38, null], "900 K": [-0.17, 0.04, 0.36, null]}, "conductivity_mass_in_electron_masses": {"300 K": [0.16, 0.17, 0.27, null], "600 K": [0.17, 0.19, 0.27, null], "900 K": [0.2, 0.21, 0.29, null]}, "seebeck_mass_in_electron_masses": {"300 K": [0.14, 0.15, 0.19, null], "600 K": [0.15, 0.16, 0.19, null], "900 K": [0.16, 0.17, 0.21, null]}, "highest_power_factor_over_relaxation_time_1e10_W_per_m_K2_s": {"300 K": 1.5, "600 K": 4.0, "900 K": 8.0}, "doping_at_that_power_factor_per_cm3": {"300 K": 5e+18, "600 K": 1e+19, "900 K": 2e+20}, "seebeck_coefficient_at_that_power_factor_microvolt_per_K": {"300 K": -132, "600 K": -136, "900 K": -72}, "with_a_coefficient_of_at_least_100_microvolt_per_K": {"highest_power_factor_over_relaxation_time_1e10_W_per_m_K2_s": {"900 K": 7.2}, "doping_at_that_power_factor_per_cm3": {"900 K": 3e+19}, "seebeck_coefficient_at_that_power_factor_microvolt_per_K": {"900 K": -132}}, "gap_of_these_bands_eV": 0.97}, "structure": {"cell": {"a": 5.906, "c": 12.373}, "sites": [["Ag", "4d", 0, 0.5, 0.25], ["Mg", "2a", 0, 0, 0], ["Sn", "2b", 0, 0, 0.5], ["Se", "8i", 0.2475, 0.2475, 0.3788]], "relaxed_in": "r²SCAN+rVV10", "starting_structure": "a calculated one, made by putting other elements into a structure from the Materials Project or the Crystallography Open Database and relaxing it with the learned potential PET-OMat"}, "ground_state": {"method": "r²SCAN+rVV10", "program": "dft", "energy_above_hull_meV_per_atom": 32, "magnetic_order": "none"}, "notes_on_the_results": {"notes": ["The bands are r²SCAN's, corrected by a fit to HSE06's own levels at 35 k-points. Near the edges the fit misses a point that is left out of it by about 3 meV, on average.", "The bands have a gap of 0.97 eV, against a gap of 0.43 eV in r²SCAN with spin–orbit coupling. HSE06 was made self-consistent on a thin k-mesh, which can widen a narrow gap by about 0.05 eV.", "Within 0.3 eV of their bottom, the conduction bands have minima at Γ (one valley).", "The undoped values hang on the gap, and the coefficient above all on the assumption that electrons and holes have the same relaxation time. At 600 and 900 K they hold only for a perfect crystal, since a real one's defects can outnumber so few carriers. At 600 K the coefficient can be tens of μV/K off, since the sums count no state over 18 kT from the Fermi level. At 300 K the gap is too wide for the sums to give them.", "A null Seebeck coefficient at one doping is where the Fermi level would lie over 0.5 eV beyond the gap, which wasn't calculated.", "The highest power factor is sought among the dopings of 10¹⁷ to 10²¹ per cm³ that give the coefficient the carriers' own sign, and leave the Fermi level within 0.5 eV of the gap. At 900 K it is still rising at one of those limits. At 900 K its coefficient is under 100 μV/K in size, so the carriers' own conduction of heat would leave a poor thermoelectric.", "The remaining notes are on the crystal's structure and ground state.", "Another structure of this formula, one from Alexandria in space group I-4, lies 13 meV per atom below the crystal."]}, "run_times": {"this_property": ["r²SCAN single point, 2 runs (8 atoms): 8 s (75 k-points) and 13 s (200 k-points) on 4 vCPUs (AMD EPYC).", "r²SCAN single point with band energies, 2 runs (8 atoms, 147 k-points): 10 s (bands at 3 k-points) and 21 s (bands at 70 k-points) on 4 vCPUs (AMD EPYC).", "r²SCAN+SOC single point with band energies, 6 runs (8 atoms, 5×5×5 k-mesh): from 12 s (bands at 5 k-points) to 32 s (bands at 86 k-points) on 16 vCPUs (AMD EPYC), summing to 1.8 min.", "Gaussian-process model of a hybrid's correction to the bands, 3 runs: 1 s each on 4 vCPUs (Intel Xeon), summing to 3 s.", "HSE06+SOC single point with band energies, 2 runs (8 atoms, 16 k-points, light settings): 88 s (bands at 12 k-points) and 2.1 min (bands at 18 k-points) on 16 vCPUs (AMD EPYC).", "BoltzTraP2, band interpolation and Boltzmann transport (8 atoms, 8 bands, 137 irreducible k-points): 7 s on 4 vCPUs (Intel Xeon).", "BoltzTraP2, band interpolation and search for valleys (8 atoms, 8 bands, 137 irreducible k-points): 8 s on 4 vCPUs (Intel Xeon).", "Together these used 90 vCPU-minutes."]}}